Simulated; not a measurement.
{"formula": "Cr6AlGe", "space_group": "Pm-3", "property": "relaxed structure and formation energy", "method": {"name": "r²SCAN", "program": "dft", "known_error": "On magnetic metals in our tests, it missed measured formation enthalpies by 0.08 eV per atom and volumes by 2% on average. Its competing phases and elements may have used any of our builds. Put on one zero, their energies agreed within 0.13 meV per atom in nine of ten, but about one magnetic run in fifty ended in another state."}, "notes": ["A learned potential took the relaxation's first steps, and DFT finished it. No distortion of lower symmetry was looked for, except any that an order of spins or orbitals brings, so the crystal may be unstable against one.", "The hull is built from a list of measured and predicted phases of these elements, in the same method. Most of those were relaxed by a learned potential and then loosely by DFT, which in a few left the potential's cell as it was.", "In our tests the cohesive energies of 22 transition metals missed by 0.4 eV per atom on average, and a compound carries its elements' errors in proportion.", "The states at the Fermi level are averaged over about 0.1 eV.", "The formation energy is relative to antiferromagnetic bcc Cr, fcc Al and diamond Ge.", "Our list of phases has no other structure of this formula, so none was compared.", "r²SCAN puts the magnetic metals Cr, Fe and Co too low in energy beside many of their compounds, so one that has been made can seem unstable, most of all where that element is among its competing phases. In our tests, the formation energies of CoSb, Co₂P, Zr₂Co, HfCo₂, FeGe, FeSi and Cr₃Si lay about 0.1 to 0.2 eV per atom above measured ones, but those of Pt's alloys with Cr or Fe (CrPt₃, FePt, FePt₃ and Fe₃Pt) lay about as far below.", "r²SCAN can give a metal moments that are too large, or that the real one lacks, and can choose the wrong order."], "caution": "Some of these results are doubtful; see the notes after them.", "values": {"formation_energy_eV_per_atom": 0.025, "energy_above_hull_meV_per_atom": 99, "cohesive_energy_eV_per_atom": 3.52, "band_gap_eV": 0.0, "states_at_fermi_level_per_eV_per_atom": 0.43, "unenhanced_sommerfeld_coefficient_mJ_per_K2_per_mol_of_atoms": 1.0, "density_g_per_cm3": 6.52, "volume_Å3_per_atom": 13.1, "magnetic_order": "antiferromagnetic", "kind_of_order_is_decided_in_this_method": true, "net_moment_μB_per_formula_unit": 0.0, "dimensions_of_bonding": 3, "is_polar": false, "nearest_neighbours_Å": {"Cr–Cr": 2.36, "Cr–Al": 2.64, "Cr–Ge": 2.64}, "neighbours": {"Cr": "10 Cr (2 at 2.36 and 8 at 2.89 Å), 2 Ge at 2.64 Å and 2 Al at 2.64 Å", "Al": "12 Cr at 2.64 Å [icosahedron]", "Ge": "12 Cr at 2.64 Å [icosahedron]"}, "lowest_mixture_of_other_formulas": [{"formula": "Cr4Al", "space_group": "I4/m", "share_of_atoms": 0.625, "formation_energy_eV_per_atom": -0.113, "structure_is_from": "Alexandria"}, {"formula": "Cr5Ge3", "space_group": "I4/mcm", "share_of_atoms": 0.333, "formation_energy_eV_per_atom": -0.012, "structure_is_from": "the Materials Project"}, {"formula": "Cr", "share_of_atoms": 0.042}], "energy_above_that_mixture_meV_per_atom": 99}, "structure": {"cell": {"a": 4.715}, "sites": [["Cr", "6f", 0.25, 0, 0.5], ["Al", "1a", 0, 0, 0], ["Ge", "1b", 0.5, 0.5, 0.5]], "relaxed_in": "r²SCAN", "before_relaxation": {"source": "a guess, made by putting other elements into another crystal's structure, and relaxing or resizing it with learned potentials", "space_group": "Pm-3", "cell": {"a": 4.588}, "sites": [["Cr", "6f", 0.2535, 0, 0.5], ["Al", "1a", 0, 0, 0], ["Ge", "1b", 0.5, 0.5, 0.5]]}}, "notes_on_the_results": {"notes": ["The relaxed crystal is itself among the listed phases, one built by analogy with a form of V₆AlGe.", "In its magnetic order, a distortion strains the crystal by up to 1.1%, which is averaged out in the structure that is given."]}, "run_times": {"relaxation_and_ground_state": ["The learned potential PET-OMat, first guess at the structure, which DFT may not use (8 atoms): 7 s on 4 vCPUs (AMD EPYC).", "r²SCAN single point, 17 runs (8 atoms): from 5 s (432 k-points, light settings) to 28 s (432 k-points, spin-polarised, light settings) on 4 vCPUs (AMD EPYC), summing to 3.6 min.", "r²SCAN single point, 14 runs (spin-polarised): from 8 s (16 atoms, 6×6×6 k-mesh, light settings) to 31 s (16 atoms, 216 k-points, light settings) on 16 vCPUs (AMD EPYC), summing to 3.1 min.", "r²SCAN relaxation (8 atoms, 432 k-points, 5 steps): 11 s on 4 vCPUs (AMD EPYC).", "r²SCAN relaxation, 4 runs (8 atoms, 432 k-points, spin-polarised): from 11 s (5 steps) to 22 s (8 steps) on 16 vCPUs (AMD EPYC), summing to 63 s.", "r²SCAN single point with band energies (8 atoms, 864 k-points, bands at 342 k-points, spin-polarised): 30 s on 16 vCPUs (AMD EPYC).", "Together these used 91 vCPU-minutes."]}}